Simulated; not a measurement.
{"formula": "Ba2PdGe3", "space_group": "Fmmm", "property": "orbital make-up of the electronic states", "method": {"name": "r²SCAN, with Löwdin's projections of the states", "program": "our DFT code", "known_error": "In our tests on 61 crystals, our DFT code and VASP agreed within 0.05 eV on a centre and 1 point on a share nine times in ten, but another choice of orbitals often changes a share by 10 to 60% of itself, and typically moves a centre by 0.1 eV, or by 0.3 for an early metal's d and 0.7 for a metal's p."}, "notes": ["Our DFT code projects the states on free atoms' orbitals, made orthogonal by Löwdin's method, and our own script averages over energy, so counts and shares are approximate.", "A shell's centre is the mean energy of the middle 80% of its filled states, over all its element's atoms, and its marks are the means around their 10% and 90% points. Its count includes its share of the bonds, so a formally empty shell has one too.", "Energies are from the Fermi level, and states are counted down to −12 eV, or −17 for Ba 5p, Ge 4s and Ge 4p. A shell may have gaps between its marks, so its centre is a mean and needn't be a level. Weight in a distant band can pull a mark far out, and the centre too.", "Densities of states are of both spins, and are converged to about 5%, except beside narrow peaks and in dips. Those at the Fermi level are averaged over about 0.1 eV, so beside a steep edge they take in its tail.", "The rest of the states lies in shells that aren't named, such as most elements' outer s, or in no orbital, as between the atoms. Most metals' empty p shells aren't projected on, so their neighbours' counts and shares take in part of that weight.", "The empty d shell of Ba is projected on for the shares, and not for the counts.", "The d shell of Ba is wide enough to take in part of the neighbours' states, so its weight at the Fermi level can be too high.", "These states are calculated without spin–orbit coupling, which would split Ba 5p."], "values": {"filled_shells": {"Ba 5p": {"electrons_per_atom": 6.0, "centre_eV": -13.51, "lower_mark_eV": -13.8, "upper_mark_eV": -12.9}, "Pd 4d": {"electrons_per_atom": 9.5, "centre_eV": -2.81, "lower_mark_eV": -3.8, "upper_mark_eV": -1.5}, "Ge 4s": {"electrons_per_atom": 1.5, "centre_eV": -8.26, "lower_mark_eV": -10.4, "upper_mark_eV": -3.7}, "Ge 4p": {"electrons_per_atom": 3.2, "centre_eV": -2.34, "lower_mark_eV": -7.0, "upper_mark_eV": -0.4}}, "states_at_the_fermi_level_per_eV_per_atom": 0.54, "mean_states_per_eV_per_atom_in_ranges_from_the_fermi_level": {"−1.5 to 0 eV": 0.65, "−0.3 to 0 eV": 0.6, "0 to 0.3 eV": 0.45, "0 to 1.5 eV": 0.35}, "shares_at_the_fermi_level_percent": {"Ge 4p": 51, "Ba 5d": 31, "Pd 4d": 11, "Ge 4s": 2, "the rest": 6}, "states_at_the_fermi_level_per_eV_per_atom_of_its_element": {"Ba 5d": 0.49, "Pd 4d": 0.35, "Ge 4s": 0.016, "Ge 4p": 0.55}}, "structure": {"cell": {"a": 8.744, "b": 9.852, "c": 15.15}, "sites": [["Ba", "8f", 0.25, 0.25, 0.25], ["Ba", "8h", 0, 0.2457, 0], ["Pd", "8i", 0, 0, 0.1672], ["Ge", "8i", 0, 0, 0.3333], ["Ge", "16n", 0.2505, 0, 0.0835]], "relaxed_in": "r²SCAN", "starting_structure": "a calculated one from the Alexandria database"}, "ground_state": {"method": "r²SCAN", "program": "our DFT code", "energy_above_hull_meV_per_atom": 0, "magnetic_order": "none"}, "notes_on_the_results": {"notes": ["Within 1.5 eV of the Fermi level the density of states, per eV and atom and averaged over about 0.1 eV, is highest (1.08) at −1.10 eV. It stays above half of that from −1.73 to −0.83 eV, which reaches beyond those 1.5 eV. Within 1.5 eV of the Fermi level it is lowest (0.13) at +0.45 eV."]}, "run_times": {"this_property": ["Our DFT code, r²SCAN single point with density of states, 2 runs (12 atoms, 6×6×6 k-mesh, 11×11×11 k-mesh for the density of states): 45 to 46 s each on 16 vCPUs (AMD EPYC).", "Of these, the runs added for the analysis of the shells (methods run: r²SCAN) used 12 vCPU-minutes.", "Of these, the runs added for the analysis of the Fermi level (methods run: r²SCAN) used 12 vCPU-minutes.", "A calculation may also rest on runs that weren't added for it."]}}